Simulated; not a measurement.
{"formula": "VNi2Rh", "space_group": "Pmmn", "property": "optical response and colour of a metal", "method": {"name": "r²SCAN", "program": "dft", "known_error": "In our tests on 21 metals, its reflectance near 633 nm missed the measured one by 4 percentage points in the median, but by 19 to 28 in copper, TiN and AuAl₂, and in an earlier test by 38 in VN."}, "notes": ["The spectrum is that of independent particles, without local fields or spin–orbit coupling. The free electrons' damping isn't calculated, but taken as 0.1 eV. The transitions between bands are smeared by 0.1 eV, and their lifetimes, which would smooth peaks and dips, are left out.", "A reflectance is a flat surface's at normal incidence, and the colour is that of its mirror reflection in daylight. They and ε are means over polarisations. The film is free-standing and has that mean ε, and the sunlight is AM1.5G. The sphere is far smaller than the wavelength, and a value for a range is a mean over photon energy.", "The lowest plasmon is taken as the first energy at which ε₁ rises through zero with an ε₂ under 2, or under 5 if that zero is sharp. The strongest peak of energy loss can lie far higher. Over 8 eV ε₁ often grazes zero, so the plasmon can be many eV wide, and another zero could have counted. Its energy hasn't been tested against measurement."], "values": {"unscreened_plasma_energy_of_free_electrons_eV": 2.61, "least_unscreened_plasma_energy_over_polarisations_eV": 2.34, "polarisation_of_plasmon_and_onset": "along a", "lowest_plasmon_eV": 10.86, "interband_onset_eV": null, "reflectance_percent": {"450 nm": 72, "550 nm": 70, "633 nm": 68, "650 nm": 67}, "permittivity_at_633_nm": {"ε1": 1.6, "ε2": 54}, "interband_ε2": {"0.5 eV": 77, "0.75 eV": 61, "1 eV": 54, "1.25 eV": 59, "1.5 eV": 63, "2 eV": 54, "3 eV": 22, "5 eV": 7.2}, "colour_CIELAB": {"L*": 87, "a*": -1, "b*": -2, "C*": 2}, "sunlight_absorbed_by_an_opaque_piece_percent": 32, "daylight_through_a_10_nm_film_percent": 7, "width_of_hyperbolic_range_eV": 0.0, "absorption_of_a_small_sphere_in_water_um2_per_um3": {"400 to 700 nm": 6.3, "700 to 1350 nm": 2.1}, "mean_interband_ε2_from_800_to_2500_nm": 61}, "structure": {"origin_choice": 2, "cell": {"a": 4.104, "b": 5.092, "c": 4.5}, "sites": [["V", "2a", 0.25, 0.25, 0.1685], ["Ni", "4e", 0.25, 0.5004, 0.6565], ["Rh", "2b", 0.25, 0.75, 0.1626]], "relaxed_in": "r²SCAN", "starting_structure": "a calculated one from the Alexandria database"}, "ground_state": {"method": "r²SCAN", "program": "dft", "energy_above_hull_meV_per_atom": 6, "magnetic_order": "none"}, "notes_on_the_results": {"notes": ["The free electrons' plasma energy is 2.61 eV (2.8 along a, 2.7 along b and 2.3 along c). The plasmon is given for light polarised along a, where the crystal conducts best. That polarisation's ε₁ first rises through zero at 0.24 eV, but with an ε₂ of 122 that is too damped to count as a plasmon. The lowest zero that is sharp, or has little loss, is the plasmon at 10.86 eV.", "Up to 8 eV, the mean ε₂ of the transitions between bands has a local peak of 64 at 1.4 eV. For light polarised along a, the ε₂ of the transitions between bands is already over 1 at 0.3 eV, the lowest energy that is looked at, so no onset is given. A clear window, in which it stays under 1 just above the plasmon, is looked for only where the plasmon lies under 5 eV.", "At 633 nm, by axis, ε is 6.9 + 53i along a, 4.9 + 55i along b and −7.0 + 55i along c. Depending on the polarisation, it reflects 66% along a, 67% along b and 70% along c, a contrast of 4 points.", "The absorption of a small sphere of it in water has no strong, clear peak between 0.5 and 5 eV, but rises to 66 μm² per μm³ by 5 eV. The sphere's plasmon needs ε₁ near −3.5 and a small ε₂.", "From 1.67 eV to 2.08 eV, ε₁ is negative for one polarisation and positive for another. But to count as hyperbolic it has to be larger in size than ε₂ in both, and no such range is 0.05 eV wide. Within that stretch it comes nearest at 1.96 eV, where ε is 6.9 + 53i along a, 4.8 + 55i along b and −7.1 + 55i along c."]}, "run_times": {"this_property": ["r²SCAN single point with independent-particle optics (8 atoms, 630 k-points, 315-point k-mesh for the optics, 138 bands, k·p interpolation between the k-points): 2.2 min on 4 vCPUs (AMD EPYC)."]}}